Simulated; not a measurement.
{"material": "Pt₇Cu on 6H-SiC(000-1)", "family": "contacts to silicon carbide", "design": {"semiconductor": "6H-SiC", "face": "(000-1)", "contact": "Pt7Cu"}, "name": "Pt₇Cu on 6H-SiC(000-1)", "semiconductor": "6H-SiC", "semiconductor_face": "(000-1)", "contact": "Pt7Cu", "contact_structure": "relaxed from COD 9017665", "contact_space_group": "Fm-3m", "spin": "none, so any magnetic order is left out", "terminating_element": null, "segregated_element": null, "method": "Periodic cells of alternating semiconductor and contact, each with two interfaces and its own orientation of the contact, which takes the strain. The learned potential PET-MAD chose each cell's endings and arrangement. Our DFT code then relaxed all but the semiconductor's middle in r²SCAN (PAW, 480 eV). A barrier joins r²SCAN's Fermi level to the bulk's HSE06 band edges through the electrostatic potential in that middle, with spin–orbit coupling in the valence edge. It is the named face's, and the interface energy is the mean of that face's and the opposite one's. The interface energy is against the bulk semiconductor and the strained contact, whose strain energy is the learned potential's, at the chemical potentials given, which are in the middle of any range that is left free, and against the pure element for any added atoms. That with no reservoir has each cell at the potentials that favour it least, of those that the two crystals allow. A relaxation has settled once its forces are under 0.12 eV/Å and the next step promises under 0.03 eV, or once they are under 0.35 eV/Å and two steps have gained under 0.03 eV.", "check_against_measurements": {"summary": "This method failed its comparison with measurements on such contacts. Against 8 published barriers of cleanly laid or reacted contacts on bare 6H-SiC, it was 0.39 eV off (root mean square), and 0.18 eV too high on average. Seven more, on oxygen-covered 3C-SiC, were 0.71 eV too low. Over all 15, the difference between two contacts was 0.51 eV off, which is worse than the 0.41 eV of predicting none, and had the right sign in only 12 of 23 pairs that differ by 0.2 eV or more. Most compounds, and interface energies, are unchecked. The calculated gaps are 0.11 to 0.14 eV under the measured ones in Hara's thesis (Kyoto University). So these values are this method's, and aren't known to be a real contact's.", "properties": {}}, "notes": ["on this polar face the barrier is rough, as the potential's slope in the semiconductor's middle is followed in a straight line to the face", "every interface is clean and at 0 K; the search lets the outer 3 to 4 Å of each crystal mix, which for a reactive metal can take up most or all of the contact, as that may be only 11 Å thick", "the search is short and can miss the lowest arrangement, and the barriers have no image lowering or band bending", "the k-mesh is shifted to leave out the zone's centre, so states at a band's very edge aren't sampled; a negative barrier means that the Fermi level lies in the band, and its size is rough", "VASP supplied the band edges' small steps from the k-mesh to the true extrema, and the spin–orbit shift", "the search could add or remove outer atoms, so the element that meets the contact needn't be the one that usually ends this face"], "caution": "Some of these results are doubtful; see the notes after them.", "electron_barrier_eV": 0.93, "hole_barrier_eV": 1.98, "hse06_band_gap_eV": 2.91, "interface_energy_J_per_m2": -0.09, "interface_energy_with_no_reservoir_J_per_m2": 0.4, "values_are": "means over the cells", "cells_without_a_result": 0, "barrier_standard_error_eV": 0.27, "barrier_standard_error_is": "from the 0.27 eV by which such a contact's cells usually scatter", "chemical_potentials_against_the_elements_eV": {"Si": -0.36, "C": -0.36, "Pt": -0.05, "Cu": -0.36}, "cells": [{"contact_face": "(111)", "contact_strains_percent": [-3.5, -3.5], "area_angstrom2": 24.6, "formula": "C27Cu4Pt19Si30", "electron_barrier_eV": 0.93, "hole_barrier_eV": 1.98, "interface_energy_J_per_m2": -0.09, "rough_electron_barrier_at_the_opposite_face_eV": 1.64, "k_mesh": [6, 6, 1], "largest_force_eV_per_angstrom": 0.047, "relaxation_settled": true, "thickest_mixed_layer_angstrom": 0.0, "contact_atoms": 23, "contact_atoms_over_3.6_angstrom_from_the_semiconductors": 16, "structure_from_the_learned_potential": {"lattice_angstrom": [[4.615, 2.664, 0.0], [-4.615, 2.664, 0.0], [-0.62, 2.225, 38.217]], "species": ["Pt", "Pt", "Pt", "Cu", "Cu", "Pt", "Pt", "Pt", "Si", "Si", "Si", "C", "C", "C", "Si", "Si", "Si", "C", "C", "C", "Si", "Si", "Si", "C", "C", "C", "Si", "Si", "Si", "C", "C", "C", "Si", "Si", "Si", "C", "C", "C", "Si", "Si", "Si", "C", "C", "C", "Si", "Si", "Si", "C", "C", "C", "Si", "Si", "Si", "C", "C", "C", "Si", "Si", "Si", "C", "C", "C", "Si", "Si", "Si", "Pt", "Pt", "Pt", "Pt", "Pt", "Pt", "Cu", "Cu", "Pt", "Pt", "Pt", "Pt", "Pt", "Pt", "Pt"], "cartesian_positions_angstrom": [[-0.022, 0.861, -15.09], [2.268, 2.215, -15.083], [-0.044, 3.531, -15.081], [-2.333, 2.215, -15.04], [-1.553, 0.914, -12.92], [-3.734, 2.16, -12.672], [0.65, 2.164, -12.674], [-1.539, 3.691, -12.654], [-3.12, 1.808, -10.429], [0.052, 1.808, -10.423], [-1.541, 4.384, -10.413], [3.079, 3.554, -9.871], [0.004, 3.557, -9.715], [-3.079, 3.554, -9.709], [3.078, 3.555, -7.921], [0.001, 3.555, -7.856], [-3.077, 3.554, -7.853], [-1.538, 2.655, -7.245], [1.548, 2.672, -7.245], [4.606, 2.672, -7.245], [-1.537, 2.659, -5.355], [-0.004, 0.004, -5.355], [1.545, 2.67, -5.355], [1.539, 0.889, -4.72], [-1.537, 0.889, -4.71], [0.0, 3.553, -4.72], [1.538, 0.888, -2.831], [-1.538, 0.888, -2.831], [0.0, 3.553, -2.831], [0.0, 1.776, -2.204], [1.538, 4.441, -2.204], [-1.538, 4.441, -2.204], [0.0, 1.776, -0.317], [1.538, 4.441, -0.317], [-1.538, 4.441, -0.317], [-1.538, 2.664, 0.307], [0.0, 0.0, 0.307], [1.538, 2.664, 0.307], [-1.538, 2.664, 2.2], [0.0, 0.0, 2.2], [1.538, 2.664, 2.2], [0.0, 1.776, 2.831], [1.538, 4.441, 2.831], [-1.538, 4.441, 2.831], [0.0, 1.773, 4.716], [1.538, 4.438, 4.716], [-1.538, 4.439, 4.716], [1.541, 0.886, 5.348], [-1.54, 0.887, 5.348], [0.0, 3.547, 5.348], [-1.543, 0.886, 7.229], [-0.001, 3.544, 7.229], [-3.074, 3.551, 7.229], [-4.616, 2.66, 7.839], [-1.539, 2.66, 7.876], [1.537, 2.661, 7.877], [-0.001, 5.324, 9.708], [-1.537, 2.659, 9.773], [1.538, 2.662, 9.773], [-3.086, 3.542, 10.383], [3.087, 3.54, 10.387], [-0.002, 3.562, 10.388], [-3.375, 3.376, 12.233], [-1.253, 0.722, 12.246], [0.001, 3.884, 12.246], [2.778, 1.604, 13.702], [0.013, 2.105, 13.704], [-2.785, 1.62, 13.716], [-3.638, 3.155, 15.912], [0.95, 3.142, 16.106], [-1.344, 1.786, 16.095], [-1.315, 4.48, 16.264], [0.15, 4.489, 18.349], [2.448, 3.154, 18.436], [0.145, 1.808, 18.408], [-2.163, 3.141, 18.41], [0.908, 3.111, 20.778], [-1.399, 4.445, 20.756], [-3.707, 3.112, 20.77], [-1.397, 1.782, 20.795]]}, "structure_relaxed_in_r2scan": {"lattice_angstrom": [[4.615, 2.664, 0.0], [-4.615, 2.664, 0.0], [-0.677, 2.28, 38.207]], "species": ["Pt", "Pt", "Pt", "Cu", "Cu", "Pt", "Pt", "Pt", "Si", "Si", "Si", "C", "C", "C", "Si", "Si", "Si", "C", "C", "C", "Si", "Si", "Si", "C", "C", "C", "Si", "Si", "Si", "C", "C", "C", "Si", "Si", "Si", "C", "C", "C", "Si", "Si", "Si", "C", "C", "C", "Si", "Si", "Si", "C", "C", "C", "Si", "Si", "Si", "C", "C", "C", "Si", "Si", "Si", "C", "C", "C", "Si", "Si", "Si", "Pt", "Pt", "Pt", "Pt", "Pt", "Pt", "Cu", "Cu", "Pt", "Pt", "Pt", "Pt", "Pt", "Pt", "Pt"], "cartesian_positions_angstrom": [[-0.027, 0.862, -15.077], [2.267, 2.224, -15.063], [-0.049, 3.532, -15.072], [-2.337, 2.212, -15.084], [-1.548, 0.919, -12.914], [-3.736, 2.171, -12.667], [0.664, 2.175, -12.683], [-1.532, 3.685, -12.652], [-3.129, 1.807, -10.419], [0.053, 1.809, -10.425], [-1.547, 4.379, -10.404], [3.077, 3.553, -9.878], [-0.001, 3.555, -9.711], [-3.082, 3.552, -9.706], [3.077, 3.553, -7.916], [-0.001, 3.554, -7.85], [-3.079, 3.553, -7.848], [-1.539, 2.654, -7.243], [1.547, 2.671, -7.243], [4.604, 2.67, -7.24], [-1.539, 2.658, -5.352], [-0.007, 0.004, -5.351], [1.544, 2.669, -5.352], [1.538, 0.888, -4.719], [-1.539, 0.888, -4.708], [-0.001, 3.553, -4.719], [1.538, 0.888, -2.831], [-1.538, 0.888, -2.831], [0.0, 3.553, -2.831], [0.0, 1.776, -2.204], [1.538, 4.441, -2.204], [-1.538, 4.441, -2.204], [0.0, 1.776, -0.317], [1.538, 4.441, -0.317], [-1.538, 4.441, -0.317], [-1.538, 2.664, 0.307], [0.0, 0.0, 0.307], [1.538, 2.664, 0.307], [-1.538, 2.664, 2.2], [0.0, 0.0, 2.2], [1.538, 2.664, 2.2], [0.0, 1.776, 2.831], [1.538, 4.441, 2.831], [-1.538, 4.441, 2.831], [0.0, 1.774, 4.716], [1.538, 4.44, 4.716], [-1.538, 4.439, 4.716], [1.54, 0.887, 5.348], [-1.541, 0.887, 5.347], [-0.0, 3.548, 5.347], [-1.542, 0.886, 7.232], [0.0, 3.543, 7.232], [-3.072, 3.551, 7.234], [-4.615, 2.659, 7.835], [-1.538, 2.659, 7.875], [1.539, 2.66, 7.875], [-0.004, 5.32, 9.706], [-1.538, 2.657, 9.778], [1.537, 2.659, 9.778], [-3.088, 3.539, 10.377], [3.086, 3.539, 10.387], [-0.001, 3.558, 10.386], [-3.397, 3.361, 12.222], [-1.24, 0.714, 12.247], [0.008, 3.889, 12.246], [2.761, 1.588, 13.673], [0.021, 2.106, 13.71], [-2.774, 1.622, 13.724], [-3.616, 3.183, 15.902], [0.94, 3.172, 16.113], [-1.344, 1.783, 16.093], [-1.293, 4.5, 16.239], [0.182, 4.464, 18.387], [2.48, 3.137, 18.439], [0.187, 1.77, 18.381], [-2.119, 3.12, 18.407], [0.878, 3.131, 20.772], [-1.427, 4.467, 20.757], [-3.732, 3.131, 20.772], [-1.424, 1.8, 20.807]]}}], "notes_on_the_results": {"notes": ["a negative interface energy may mean that the two crystals gain by reacting, or may come from where a free chemical potential was put in its range. The barrier is that of the arrangements found, and another search could give a different one", "the search could add or remove atoms at the chemical potentials given, as if from a reservoir, and the interface energy includes what that gained; had the two crystals been their only source, with pure elements left over, the same cells would give 0.40 J/m², or less if those elements reacted in turn"]}, "run_times": ["structure search with the learned potential PET-MAD (80 atoms): 692 s on 16 vCPUs (AMD EPYC).", "r²SCAN relaxation in our DFT code (80 atoms): 73 s on 16 vCPUs (AMD EPYC).", "r²SCAN single point in our DFT code (80 atoms): 198 s on 16 vCPUs (AMD EPYC)."]}